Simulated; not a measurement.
{"material": "amorphous Co₈₉Ta₁₁", "nominal_atomic_percent": {"Co": 89.0, "Ta": 11.0}, "how_its_cells_were_made": "The learned potential PET-OMat-S 1.0 cooled 4 melts of about 100 atoms (starting temperature 1900 to 2000 K) at 44 to 140 K/ps, with its pressure corrected to DFT's, to 45% of their starting temperature, and then to 300 K in a few ps. VASP, in r²SCAN at one k-point, with collinear spin from a ferromagnetic start, then relaxed each glass's atoms and volume at 0 K. So fast a quench leaves more disorder than a real glass has, and the composition may really crystallise or unmix.", "cell": "Number 1 of 3. One cell's values scatter about the glass's.", "atoms_in_the_cell": {"Co": 89, "Ta": 11}, "structure": {"method": "A learned potential's quench, relaxed in r²SCAN by VASP.", "cubic_cell_side_angstrom": 10.516, "positions_angstrom": {"Co": [[7.12, 10.38, 0.27], [9.38, 9.26, 3.5], [1.27, 5.8, 7.86], [7.34, 2.36, 6.22], [4.59, 7.28, 1.05], [9.94, 9.77, 5.75], [0.86, 10.03, 10.39], [0.05, 3.94, 6.6], [8.33, 6.6, 0.65], [2.74, 7.63, 10.2], [2.74, 1.1, 7.85], [9.25, 8.35, 7.67], [9.36, 2.84, 10.51], [7.85, 0.28, 4.93], [4.67, 9.44, 10.29], [6.15, 4.02, 4.78], [9.75, 6.43, 9.34], [8.93, 6.83, 3.08], [9.33, 10.44, 1.25], [1.84, 9.78, 6.28], [0.84, 7.96, 9.03], [7.75, 2.53, 3.85], [6.24, 0.38, 6.8], [5.26, 8.7, 8.06], [0.87, 0.62, 4.52], [6.24, 5.72, 0.29], [6.55, 8.1, 10.46], [1.43, 5.72, 10.33], [5.6, 9.2, 2.04], [7.1, 0.32, 2.77], [5.46, 9.8, 4.53], [2.4, 6.62, 1.83], [2.94, 0.93, 10.28], [5.35, 7.89, 5.9], [3.79, 3.38, 4.19], [2.05, 3.45, 10.05], [0.66, 1.47, 6.71], [9.18, 0.66, 9.58], [5.76, 4.51, 8.89], [8.1, 4.59, 9.56], [6.45, 6.87, 2.46], [2.48, 1.5, 3.01], [9.31, 5.85, 7.09], [7.21, 8.49, 3.98], [0.72, 1.78, 9.07], [4.1, 7.75, 3.37], [0.24, 5.53, 3.03], [4.77, 6.79, 9.25], [0.72, 5.87, 5.41], [7.74, 2.0, 1.29], [9.87, 3.31, 2.62], [3.01, 7.58, 5.43], [1.94, 4.17, 2.0], [5.56, 1.61, 4.81], [9.15, 2.64, 7.92], [5.27, 1.12, 0.65], [2.88, 5.06, 6.13], [5.93, 3.46, 0.5], [4.54, 0.67, 2.87], [2.09, 3.28, 7.49], [3.65, 2.7, 1.36], [4.85, 0.57, 8.66], [4.09, 9.98, 6.44], [7.42, 8.86, 6.32], [2.81, 9.5, 8.75], [8.68, 0.47, 7.22], [7.38, 4.43, 7.13], [7.29, 9.7, 8.62], [4.2, 2.8, 9.39], [0.83, 10.11, 2.45], [5.77, 2.64, 2.67], [4.67, 5.88, 4.73], [3.11, 7.4, 7.66], [10.03, 4.96, 0.85], [9.5, 2.16, 5.35], [2.96, 1.46, 5.47], [0.79, 7.8, 6.7], [2.51, 5.62, 3.9], [5.18, 5.65, 6.96], [9.11, 4.58, 4.74], [0.34, 10.06, 8.1], [9.0, 8.72, 9.96], [2.97, 9.84, 4.15], [3.78, 5.02, 0.19], [0.03, 4.2, 9.0], [9.5, 1.1, 3.22], [9.35, 7.49, 5.32], [7.97, 8.66, 1.74], [3.37, 5.01, 8.45]], "Ta": [[1.11, 8.05, 3.91], [1.23, 3.27, 4.47], [7.2, 6.22, 5.17], [0.17, 7.82, 1.17], [6.94, 2.07, 9.02], [7.72, 4.59, 2.28], [7.21, 6.86, 8.34], [4.76, 2.95, 6.84], [2.89, 9.41, 1.52], [4.67, 5.03, 2.44], [0.87, 1.82, 1.19]]}}, "density": {"method": "The volume that VASP's r²SCAN gave after the learned potential's quench.", "known_error": "Against 31 measured amorphous metals it was 3% high on average, and its root-mean-square error in a change was 9%.", "g_per_cm3": 10.3}}